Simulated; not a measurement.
{"formula": "Ca2RhZn2", "space_group": "Immm", "property": "orbital make-up of the electronic states", "method": {"name": "r²SCAN, with Löwdin's projections of the states", "program": "our DFT code", "known_error": "In our tests on 61 crystals, our DFT code and VASP agreed within 0.05 eV on a centre and 1 point on a share nine times in ten, but another choice of orbitals often changes a share by 10 to 60% of itself, and typically moves a centre by 0.1 eV, or by 0.3 for an early metal's d and 0.7 for a metal's p."}, "notes": ["Our DFT code projects the states on free atoms' orbitals, made orthogonal by Löwdin's method, and our own script averages over energy, so counts and shares are approximate.", "A shell's centre is the mean energy of the middle 80% of its filled states, over all its element's atoms, and its marks are the means around their 10% and 90% points. Its count includes its share of the bonds, so a formally empty shell has one too.", "In our tests against measurement (in arXiv:1505.05245 and arXiv:2007.11150), r²SCAN put the d states of Zn and Cd 1.6 to 3.2 eV too high.", "Energies are from the Fermi level, and states are counted down to −12 eV, or −17 for Zn 3d. A shell may have gaps between its marks, so its centre is a mean and needn't be a level. Weight in a distant band can pull a mark far out, and the centre too.", "Densities of states are of both spins, and are converged to about 5%, except beside narrow peaks and in dips. Those at the Fermi level are averaged over about 0.1 eV, so beside a steep edge they take in its tail.", "The empty d shell of Ca is projected on for the shares, and not for the counts.", "The d shell of Ca is wide enough to take in part of the neighbours' states, so its weight at the Fermi level can be too high."], "caution": "Some of these results are doubtful; see the notes after them.", "structure": {"cell": {"a": 4.39, "b": 5.29, "c": 9.221}, "sites": [["Ca", "4i", 0, 0, 0.3101], ["Rh", "2b", 0, 0.5, 0.5], ["Zn", "4g", 0, 0.2432, 0]], "relaxed_in": "r²SCAN", "starting_structure": "a calculated one from the Alexandria database"}, "values": {"filled_shells": {"Rh 4d": {"electrons_per_atom": 9.0, "centre_eV": -1.88, "lower_mark_eV": -3.1, "upper_mark_eV": -1.1}, "Zn 3d": {"electrons_per_atom": 10.0, "centre_eV": -7.3, "lower_mark_eV": -7.6, "upper_mark_eV": -7.0}}, "states_at_the_fermi_level_per_eV_per_atom": 0.44, "mean_states_per_eV_per_atom_in_ranges_from_the_fermi_level": {"−1.5 to 0 eV": 0.53, "−0.3 to 0 eV": 0.43, "0 to 0.3 eV": 0.54, "0 to 1.5 eV": 0.58}, "shares_at_the_fermi_level_percent": {"Ca 3d": 36, "Rh 4d": 15, "Zn 3d": 1, "the rest": 48}, "states_at_the_fermi_level_per_eV_per_atom_of_its_element": {"Ca 3d": 0.4, "Rh 4d": 0.32, "Zn 3d": 0.009}}, "ground_state": {"method": "r²SCAN", "program": "our DFT code", "energy_above_hull_meV_per_atom": 20, "magnetic_order": "none"}, "notes_on_the_results": {"notes": ["Within 1.5 eV of the Fermi level the density of states, per eV and atom and averaged over about 0.1 eV, is highest (1.77) at the lower end of that range. Within 1.5 eV of the Fermi level it is lowest (0.35) at −1.25 eV.", "The rest of the states lies in shells that aren't named, such as most elements' outer s, or in no orbital, as between the atoms. At the Fermi level it is so large that the named shells are a poor description. Most metals' empty p shells aren't projected on, so their neighbours' counts and shares take in part of that weight."]}, "run_times": {"this_property": ["Our DFT code, r²SCAN single point with density of states, 2 runs (5 atoms, 9×9×9 k-mesh, 17×17×17 k-mesh for the density of states): 17 to 20 s each on 16 vCPUs (AMD EPYC).", "Of these, the runs added for the analysis of the shells (methods run: r²SCAN) used 5.3 vCPU-minutes.", "Of these, the runs added for the analysis of the Fermi level (methods run: r²SCAN) used 4.5 vCPU-minutes.", "A calculation may also rest on runs that weren't added for it."]}}